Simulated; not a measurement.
{"material": "amorphous Hf₈₃Lu₁₇ oxide", "nominal_atomic_percent": {"Hf": 28.47, "Lu": 5.83, "O": 65.69}, "how_its_cells_were_made": "The learned potential PET-MAD-S 1.6 cooled 6 melts of about 102 atoms (starting temperature 4100 to 4500 K) at 91 to 99 K/ps, with its pressure corrected to DFT's, to 45% of their starting temperature, and then to 300 K in a few ps. VASP, in r²SCAN+rVV10 without spin, then relaxed each glass's atoms and volume at 0 K. Springs kept the hot anions from pairing. So fast a quench leaves more disorder than a real glass has, and the composition may really crystallise or unmix.", "cell": "Number 2 of 6. One cell's values scatter about the glass's.", "atoms_in_the_cell": {"Hf": 29, "Lu": 6, "O": 67}, "structure": {"method": "A learned potential's quench, last relaxed in r²SCAN+rVV10 by our DFT code.", "cubic_cell_side_angstrom": 10.987, "positions_angstrom": {"Hf": [[1.55, 9.66, 4.4], [3.87, 7.0, 5.01], [0.37, 4.41, 6.2], [1.88, 7.56, 7.28], [3.85, 8.31, 1.88], [6.58, 6.4, 10.84], [5.71, 1.77, 7.06], [4.97, 4.95, 2.14], [0.32, 10.23, 8.45], [3.42, 10.39, 6.84], [8.0, 10.33, 8.53], [8.99, 1.71, 6.31], [10.03, 6.93, 8.76], [9.43, 7.12, 4.97], [8.45, 4.93, 2.91], [10.12, 0.52, 0.48], [6.1, 9.15, 5.36], [2.91, 2.02, 8.9], [2.32, 3.01, 1.39], [6.69, 10.41, 0.52], [7.0, 7.01, 7.64], [0.02, 2.12, 3.25], [9.45, 10.14, 3.49], [10.77, 5.13, 0.44], [10.9, 3.03, 9.04], [1.47, 5.59, 3.27], [7.32, 7.99, 2.57], [4.53, 4.99, 8.01], [5.33, 2.62, 10.91]], "Lu": [[0.48, 8.34, 0.62], [6.31, 4.48, 5.27], [2.52, 2.43, 5.39], [4.32, 8.89, 9.68], [2.46, 10.81, 0.5], [7.54, 1.8, 3.15]], "O": [[2.27, 9.63, 2.5], [9.58, 9.06, 8.63], [0.91, 1.31, 1.3], [0.22, 0.12, 3.87], [6.56, 1.42, 0.97], [10.65, 5.56, 4.54], [3.96, 9.09, 5.19], [1.62, 3.43, 7.57], [4.43, 3.06, 1.67], [6.47, 5.08, 7.41], [7.47, 10.15, 2.43], [3.32, 1.72, 10.94], [10.34, 4.96, 9.38], [9.16, 3.16, 3.68], [5.35, 6.78, 9.14], [2.97, 7.07, 3.18], [8.89, 6.94, 6.94], [6.21, 9.94, 9.53], [4.75, 5.37, 4.11], [2.17, 2.29, 3.28], [8.45, 10.72, 10.5], [9.38, 1.11, 2.25], [1.16, 3.64, 10.66], [0.36, 6.18, 7.22], [10.12, 9.63, 1.66], [2.02, 4.56, 5.0], [2.5, 0.24, 5.21], [5.3, 1.85, 9.02], [3.58, 1.44, 7.11], [7.95, 8.71, 4.5], [2.88, 4.87, 2.0], [9.77, 2.04, 10.25], [10.6, 8.76, 4.53], [7.56, 1.15, 7.7], [3.34, 6.11, 6.9], [10.17, 7.01, 10.76], [0.67, 6.52, 1.71], [7.89, 5.75, 4.75], [0.48, 3.96, 2.25], [0.54, 10.3, 10.51], [6.66, 3.81, 3.09], [6.04, 4.46, 0.08], [8.54, 0.55, 4.71], [7.06, 2.48, 5.61], [6.99, 8.29, 0.61], [5.73, 7.26, 5.95], [9.83, 3.35, 7.23], [0.86, 8.11, 8.94], [7.1, 9.05, 7.17], [4.7, 6.74, 0.9], [6.84, 6.07, 1.99], [2.69, 8.54, 0.16], [7.96, 6.73, 9.39], [1.85, 7.59, 5.26], [3.16, 10.73, 9.06], [4.66, 3.55, 6.51], [3.81, 3.86, 9.42], [4.67, 10.0, 0.85], [9.06, 7.0, 2.89], [3.64, 8.54, 7.74], [5.46, 8.25, 3.37], [1.41, 9.61, 6.82], [9.01, 4.65, 1.03], [9.85, 0.28, 7.44], [0.26, 2.47, 5.26], [5.43, 10.92, 6.22], [1.03, 1.24, 8.79]]}}, "density": {"method": "The volume that VASP's r²SCAN+rVV10 gave after the learned potential's quench.", "known_error": "It was 4% from the measured density (root mean square) in 45 oxide glasses and dense films.", "g_per_cm3": 9.14}, "thermal_conductivity": {"method": "Calculated by the harmonic theory of Allen and Feldman, in r²SCAN+rVV10 without spin, by our plane-wave PAW DFT code. That relaxed the cell's atoms again at its volume, to 0.003 eV/Å, and found its force constants by perturbation theory, at 500 eV and Γ. They were interpolated to 4×4×4 wavevectors, with the long-ranged forces of the Born charges. A mode's diffusivity sums its couplings to the others by the heat flux, and we gave that sum's delta function a Gaussian's standard deviation of 1.1 meV, which is four spacings of the lower half of the modes. The modes have Bose–Einstein statistics, and the structure is frozen at every temperature. Anharmonicity, the long free paths of sound waves, any electrons' heat and a film's interfaces are left out.", "known_error": "It usually reads low, and it failed its check on films. For about 55 bulk oxide glasses at room temperature, it gave a median 0.8 of the measured value, and 0.65 to 1.1 for eight in ten. About a quarter of those were measured as diffusivities, which we multiplied by our own heat capacities. For 19 oxide and nitride films the median was 0.8 too, but that range was 0.5 to 1.6, and it predicted the changes between one laboratory's films no better than assuming none. In–Zn and In–Ga–Zn oxides read 0.45 to 0.75, and no oxide of Hf or Zr could be checked. Other temperatures are nearly unchecked, and the cold values can be much lower still, as Si₃N₄'s was at 100 K.", "at_300_k_w_per_m_k": 0.781, "along_x_y_and_z_at_300_k_w_per_m_k": [0.744, 0.806, 0.792], "by_temperature_w_per_m_k": {"100 K": 0.386, "150 K": 0.53, "200 K": 0.641, "250 K": 0.722, "300 K": 0.781, "400 K": 0.854, "500 K": 0.894, "600 K": 0.919}}, "dielectric_response": {"method": "Perturbation theory in r²SCAN+rVV10 by our DFT code, on a shifted 2×2×2 mesh, with the ions' part from the harmonic modes at Γ. One soft mode can dominate that part in a cell.", "known_error": "These weren't themselves checked against measurements. In 356 oxide cells both constants were a median 2% above those of a method in VASP, whose static constant erred by about 25% against measured oxides. That one was 1.6 to 1.8 times too high for five of nine films with much La or Zr, and only 0.4 to 0.6 of the four highest measured constants, those of Nb₂O₅, SrTa₂O₆, LaLuO₃ and a bismuth borate.", "electronic_dielectric_constant": 4.17, "static_dielectric_constant": 18.0, "mean_born_charges_e": {"Hf": 4.91, "Lu": 3.78, "O": -2.46}}, "run_times": ["r²SCAN+rVV10 relaxation, perturbation theory with a field and Allen–Feldman sums in our DFT code (102 atoms): 985 s on 16 vCPUs (AMD EPYC)."]}